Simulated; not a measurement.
{"formula": "Sr2Sc2O5", "space_group": "C2/m", "property": "shifts of the vibrations at Γ with pressure", "method": {"name": "harmonic modes at Γ, from force constants by perturbation theory in r²SCAN, in cells with 2% less and more volume, with the shape and atoms relaxed", "program": "Our DFT code, with our own scripts for the modes and their slopes", "known_error": "In our tests on 14 insulators without moments, half of 62 measured slopes, all under 10 cm⁻¹ per GPa, were met within 0.4, and nine in ten within 1.1."}, "notes": ["A Grüneisen parameter is −d ln ν/d ln V, and a slope is that times the frequency over the bulk modulus, both at zero pressure and 0 K.", "In our tests, two codes' Grüneisen parameters differed by up to 0.15 for lines above 170 cm⁻¹, and mostly by up to 0.4 for those from 90 to 150, and none under 90 was compared. For a line near 90 cm⁻¹ that pressure softens fast, they were −5.9 and −4.4.", "Polar modes are taken at their transverse frequencies.", "Wavevectors q are in the reciprocal axes of the conventional cell.", "The remaining notes are on the crystal's structure and ground state.", "The gap in r²SCAN is typically 20 to 30% too narrow, by our tests."], "caution": "Some of these results are doubtful; see the notes after them.", "values": {"highest_mode_slope_cm-1_per_GPa": 4.4, "highest_mode_gruneisen_parameter": 0.48, "least_gruneisen_parameter_of_modes_from_50_cm-1": -1.1, "modes": [{"frequency_cm-1": 103, "symmetry": "Bu", "allowed_in": "infrared", "gruneisen_parameter": -0.9, "slope_cm-1_per_GPa": -1.4, "kinetic_energy_and_motion": "O 42%, Sc 33%, Sr 25%"}, {"frequency_cm-1": 123, "symmetry": "Bg", "allowed_in": "Raman", "gruneisen_parameter": 1.7, "slope_cm-1_per_GPa": 3.2, "kinetic_energy_and_motion": "Sr 94%"}, {"frequency_cm-1": 125, "symmetry": "Ag", "allowed_in": "Raman", "gruneisen_parameter": -1.1, "slope_cm-1_per_GPa": -2.1, "kinetic_energy_and_motion": "Sr 86%"}, {"frequency_cm-1": 157, "symmetry": "Au", "allowed_in": "infrared", "gruneisen_parameter": 2.6, "slope_cm-1_per_GPa": 6.0, "kinetic_energy_and_motion": "Sr 43%, Sc 32%, O 25%"}, {"frequency_cm-1": 159, "symmetry": "Ag", "allowed_in": "Raman", "gruneisen_parameter": 2.7, "slope_cm-1_per_GPa": 6.3, "kinetic_energy_and_motion": "Sr 93%"}, {"frequency_cm-1": 170, "symmetry": "Bu", "allowed_in": "infrared", "gruneisen_parameter": 1.44, "slope_cm-1_per_GPa": 3.7, "kinetic_energy_and_motion": "O 74%, Sr 24%"}, {"frequency_cm-1": 201, "symmetry": "Bu", "allowed_in": "infrared", "gruneisen_parameter": 0.97, "slope_cm-1_per_GPa": 2.9, "kinetic_energy_and_motion": "Sr 46%, O 37%, Sc 17%"}, {"frequency_cm-1": 242, "symmetry": "Ag", "allowed_in": "Raman", "gruneisen_parameter": 0.22, "slope_cm-1_per_GPa": 0.8, "kinetic_energy_and_motion": "O 62%, Sc 30%"}, {"frequency_cm-1": 258, "symmetry": "Ag", "allowed_in": "Raman", "gruneisen_parameter": 0.28, "slope_cm-1_per_GPa": 1.1, "kinetic_energy_and_motion": "O 64%, Sc 29%"}, {"frequency_cm-1": 264, "symmetry": "Bg", "allowed_in": "Raman", "gruneisen_parameter": 0.68, "slope_cm-1_per_GPa": 2.6, "kinetic_energy_and_motion": "Sc 81%, O 17%"}, {"frequency_cm-1": 279, "symmetry": "Bu", "allowed_in": "infrared", "gruneisen_parameter": 2.16, "slope_cm-1_per_GPa": 9.0, "kinetic_energy_and_motion": "O 97%"}, {"frequency_cm-1": 295, "symmetry": "Au", "allowed_in": "infrared", "gruneisen_parameter": 0.79, "slope_cm-1_per_GPa": 3.5, "kinetic_energy_and_motion": "O 73%, Sc 27%"}, {"frequency_cm-1": 325, "symmetry": "Bg", "allowed_in": "Raman", "gruneisen_parameter": 0.58, "slope_cm-1_per_GPa": 2.8, "kinetic_energy_and_motion": "O 81%, Sc 16%"}, {"frequency_cm-1": 328, "symmetry": "Au", "allowed_in": "infrared", "gruneisen_parameter": 1.32, "slope_cm-1_per_GPa": 6.5, "kinetic_energy_and_motion": "O 92%"}, {"frequency_cm-1": 338, "symmetry": "Ag", "allowed_in": "Raman", "gruneisen_parameter": 0.91, "slope_cm-1_per_GPa": 4.6, "kinetic_energy_and_motion": "O 60%, Sc 35%"}, {"frequency_cm-1": 383, "symmetry": "Ag", "allowed_in": "Raman", "gruneisen_parameter": 0.27, "slope_cm-1_per_GPa": 1.6, "kinetic_energy_and_motion": "Sc 65%, O 33%"}, {"frequency_cm-1": 387, "symmetry": "Bu", "allowed_in": "infrared", "gruneisen_parameter": 0.27, "slope_cm-1_per_GPa": 1.6, "kinetic_energy_and_motion": "O 54%, Sc 45%; stretches Sc–O"}, {"frequency_cm-1": 423, "symmetry": "Bu", "allowed_in": "infrared", "gruneisen_parameter": 0.09, "slope_cm-1_per_GPa": 0.6, "kinetic_energy_and_motion": "O 77%, Sc 22%"}, {"frequency_cm-1": 452, "symmetry": "Ag", "allowed_in": "Raman", "gruneisen_parameter": 0.21, "slope_cm-1_per_GPa": 1.4, "kinetic_energy_and_motion": "O 96%; stretches Sc–O"}, {"frequency_cm-1": 459, "symmetry": "Au", "allowed_in": "infrared", "gruneisen_parameter": 0.43, "slope_cm-1_per_GPa": 3.0, "kinetic_energy_and_motion": "O 87%; stretches Sc–O"}, {"frequency_cm-1": 498, "symmetry": "Bu", "allowed_in": "infrared", "gruneisen_parameter": -0.01, "slope_cm-1_per_GPa": -0.1, "kinetic_energy_and_motion": "O 79%, Sc 21%; stretches Sc–O"}, {"frequency_cm-1": 522, "symmetry": "Bg", "allowed_in": "Raman", "gruneisen_parameter": 0.22, "slope_cm-1_per_GPa": 1.7, "kinetic_energy_and_motion": "O 97%; stretches Sc–O"}, {"frequency_cm-1": 605, "symmetry": "Ag", "allowed_in": "Raman", "gruneisen_parameter": 0.12, "slope_cm-1_per_GPa": 1.1, "kinetic_energy_and_motion": "O 79%, Sc 21%; stretches Sc–O"}, {"frequency_cm-1": 609, "symmetry": "Bu", "allowed_in": "infrared", "gruneisen_parameter": 0.48, "slope_cm-1_per_GPa": 4.4, "kinetic_energy_and_motion": "O 95%; stretches Sc–O"}], "bulk_modulus_GPa": 67, "percent_change_of_axes_for_1_percent_of_volume": {"a": 0.43, "b": 0.0, "c": 0.1}}, "structure": {"cell": {"a": 11.486, "b": 4.15, "c": 6.101, "beta": 114.1}, "sites": [["Sr", "4i", 0.3861, 0, 0.6888], ["Sc", "4i", 0.1429, 0, 0.8654], ["O", "2a", 0, 0, 0], ["O", "4i", 0.1483, 0, 0.5502], ["O", "4i", 0.3387, 0, 0.0712]], "relaxed_in": "r²SCAN", "starting_structure": "a calculated one from the Alexandria database"}, "ground_state": {"method": "r²SCAN", "program": "our DFT code", "energy_above_hull_meV_per_atom": 92, "magnetic_order": "none"}, "repeats": [{"of": "the vibrations' shifts with pressure", "report": ["The three cells' force constants were calculated again, by displacements in VASP with r²SCAN, which gives a Grüneisen parameter of −1.15 at 125 cm⁻¹, 0.12 at 604 cm⁻¹ and 0.48 at 609 cm⁻¹. The strained cells and the bulk modulus are the first calculation's, and weren't repeated."]}], "notes_on_the_results": {"notes": ["The cell's angles change too, so the axes' changes needn't add up to the volume's. Here their sum is far from it, so a soft shear may set the bulk modulus and the slopes, which are then less sure.", "Its harmonic spectrum, by frozen waves, has a mode of 33i cm⁻¹ at q = (0, 0, 1/2), so the crystal may distort at 0 K, and all of this is for the undistorted structure."]}, "run_times": {"this_property": ["Our DFT code, r²SCAN relaxation in a fixed cell, 5 runs (9 atoms, 288 k-points): from 14 s (2 steps) to 37 s (5 steps) on 4 vCPUs, summing to 1.9 min.", "Our DFT code, r²SCAN relaxation in a fixed cell, 2 runs (9 atoms, 288 k-points, 4 steps): 11 to 14 s each on 16 vCPUs (AMD EPYC).", "Our DFT code, r²SCAN DFPT Γ-point phonons with their ground state, 3 runs (9 atoms, 72 k-points): 12 to 34 s each on 16 vCPUs (Intel Xeon), summing to 70 s.", "Together these used 33 vCPU-minutes."]}}